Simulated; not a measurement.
{"formula": "Mg4Cu2Ga3", "space_group": "C2/m", "property": "Bader charges", "method": {"name": "r²SCAN, with Bader's analysis of the density", "program": "our DFT code", "known_error": "In our tests on over 100 crystals, our DFT code's and VASP's mean charges of an element differed by 0.01 e in the median, and by about 0.3 e at most, in perchlorates, where our DFT code's match a calculation with all the electrons."}, "notes": ["Sites are numbered by element in the order of the structure's list, and are given only where an element's atoms differ by 0.05 e or more.", "A Bader charge is not an oxidation state: in a salt it's usually smaller, and in an alloy it also counts how the atoms share the space.", "Our own script averages the atoms' charges, and gives any maximum of the density on a bond between two like atoms of a non-metal or metalloid to those atoms.", "Electrons between the atoms, as in an electride, count as an atom's unless the density has a maximum there."], "structure": {"cell": {"a": 13.715, "b": 4.193, "c": 5.46, "beta": 93.8}, "sites": [["Mg", "4i", 0.2197, 0, 0.1829], ["Mg", "4i", 0.41, 0, 0.6292], ["Cu", "4i", 0.4138, 0, 0.1195], ["Ga", "2a", 0, 0, 0], ["Ga", "4i", 0.1456, 0, 0.6784]], "relaxed_in": "r²SCAN", "starting_structure": "a calculated one from the Alexandria database"}, "values": {"mean_charges_e": {"Mg": 1.48, "Cu": -1.29, "Ga": -1.12}, "charges_of_unlike_sites_e": {"Ga1": -0.35, "Ga2": -1.51}, "mean_basin_volumes_Å3": {"Mg": 7.1, "Cu": 22.7, "Ga": 27.6}}, "ground_state": {"method": "r²SCAN", "program": "our DFT code", "energy_above_hull_meV_per_atom": 78, "magnetic_order": "none"}, "run_times": {"this_property": ["Our DFT code, r²SCAN single point with Bader charges (9 atoms, 576 k-points): 11 s on 16 vCPUs (AMD EPYC)."]}}